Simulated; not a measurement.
{"material": "amorphous Ta₀.₈Hf₀.₂O₂.₄ on GaN", "family": "amorphous insulators on GaN and silicon carbide", "design": {"channel": "GaN", "host": "Ta", "guest": "Hf", "share": 0.2, "nitrogen": 0}, "what": "one periodic stack of amorphous Ta₀.₈Hf₀.₂O₂.₄ and GaN(0001), with two interfaces", "formula": "Ga120Hf6Ta24H18N120O81", "method": "Quenched from the melt with the learned potential PET-MAD, and partly relaxed in r²SCAN with the channel's inner planes held. The barriers use this stack's line-up, HSE06 edges for the channel, and dielectric-dependent PBE0 edges for the vibrating glass. The channel is two mirrored halves, whose backs are capped with hydrogen and face each other across a gap.", "check_against_measurements": {"summary": "Barriers for holes were compared with 18 photoemission values from three groups, mostly of simple oxides on GaN. A change of insulator within one group's values was 0.63 eV off, against 1.03 eV for predicting no change, but among the metal oxides alone it was hardly better than predicting no change. Barriers for electrons failed the same check (1.6 eV off, no better than no change), and oxynitrides, the interface's own dipole and the other properties are unchecked.", "properties": {"barrier for holes": {"bar": "missed, with an error in a change of 0.63 eV, where 0.5 was allowed and predicting no change gives 1.03", "least_change_taken_as_resolved": "0.65 eV"}}, "failed": {"barrier for electrons": "an error in a change of 1.63 eV, against a bar of 0.50 and 1.60 for predicting no change"}}, "known_limit": "Against 12 measured cases on GaN and SiC, ten of this method's conduction edges were within about 0.8 eV, as often high as low. MgO's was about 3 eV too low, and that of an oxide of Al and Ti 1.5 eV too high. So a change in the barrier for electrons between insulators was no better than predicting none.", "caveats": ["By our own rule, a cell is partly crystallised if its cations' strongest Bragg peak is over half a perfect crystal's. Glassy ones have 0.15 to 0.4 of it, and some lie between.", "The hybrid's gaps of these glasses can miss those of real films by about 2 eV either way. Silica's is 9.9 eV against a measured 8.9 (Afanas'ev and Stesmans, 2000), and MgO's barriers on GaN are 2.3 eV for holes and 0.1 for electrons, against a measured 1.2 and 2.8 (Supardan and colleagues, 2019)."], "against_photoemission": "This very pair wasn't compared. In the check's Ta₂O₅ on GaN, the insulator's conduction edge over the channel's valence edge is 0.78 eV above one group's measured value, and the barrier for holes is 0.44 eV above one group's measured value. This design may miss by another amount.", "quench_ps": 13.8, "partly_crystallised": false, "strongest_bragg_peak_of_the_cations": 0.284, "barriers_ev": {"electrons": 1.228, "holes": 1.374}, "r2scan_gap_at_one_k_point_ev": 2.368, "largest_force_left_ev_angstrom": 0.113, "structure_from_learned_potential": {"lattice_angstrom": [[9.567, 5.524, 0.0], [-9.567, 5.524, 0.0], [0.0, 0.0, 46.503]], "sites_fractional": [["Ga", 0.0001, 0.4974, 0.6028], ["Ga", 0.1603, 0.8305, 0.6039], ["Ga", 0.9995, 0.9981, 0.6034], ["Ga", 0.1655, 0.3314, 0.6028], ["Ga", 0.3314, 0.6685, 0.6022], ["Ga", 0.3304, 0.163, 0.6035], ["Ga", 0.4948, 0.4976, 0.6032], ["Ga", 0.6608, 0.8294, 0.6018], ["Ga", 0.4993, 0.0022, 0.6009], ["Ga", 0.6686, 0.3368, 0.6041], ["Ga", 0.8277, 0.6671, 0.6016], ["Ga", 0.832, 0.1644, 0.6055], ["N", 0.1642, 0.667, 0.5889], ["N", 0.3285, 0.996, 0.5897], ["N", 0.1644, 0.164, 0.5889], ["N", 0.3291, 0.5, 0.5895], ["N", 0.4976, 0.834, 0.588], ["N", 0.4988, 0.3306, 0.5904], ["N", 0.6608, 0.6636, 0.5881], ["N", 0.8314, 0.9978, 0.5907], ["N", 0.6695, 0.1708, 0.5902], ["N", 0.8341, 0.5021, 0.5898], ["N", 0.9967, 0.8325, 0.589], ["N", 0.9969, 0.3282, 0.5898], ["Ga", 0.1664, 0.6671, 0.5475], ["Ga", 0.332, 0.9991, 0.5476], ["Ga", 0.1663, 0.1661, 0.5475], ["Ga", 0.3328, 0.5, 0.5476], ["Ga", 0.4996, 0.833, 0.5468], ["Ga", 0.5, 0.3329, 0.548], ["Ga", 0.6658, 0.6662, 0.5469], ["Ga", 0.8335, 0.0002, 0.5481], ["Ga", 0.6681, 0.168, 0.5479], ["Ga", 0.8337, 0.5003, 0.5476], ["Ga", 0.0, 0.8336, 0.5474], ["Ga", 0.9995, 0.3321, 0.5478], ["N", 0.0, 0.5, 0.5337], ["N", 0.1667, 0.8333, 0.5337], ["N", 0.0, 0.0, 0.5337], ["N", 0.1667, 0.3333, 0.5337], ["N", 0.3333, 0.6667, 0.5337], ["N", 0.3333, 0.1667, 0.5337], ["N", 0.5, 0.5, 0.5337], ["N", 0.6667, 0.8333, 0.5337], ["N", 0.5, 0.0, 0.5337], ["N", 0.6667, 0.3333, 0.5337], ["N", 0.8333, 0.6667, 0.5337], ["N", 0.8333, 0.1667, 0.5337], ["Ga", 0.0, 0.5, 0.4917], ["Ga", 0.1667, 0.8333, 0.4917], ["Ga", 0.0, 0.0, 0.4917], ["Ga", 0.1667, 0.3333, 0.4917], ["Ga", 0.3333, 0.6667, 0.4917], ["Ga", 0.3333, 0.1667, 0.4917], ["Ga", 0.5, 0.5, 0.4917], ["Ga", 0.6667, 0.8333, 0.4917], ["Ga", 0.5, 0.0, 0.4917], ["Ga", 0.6667, 0.3333, 0.4917], ["Ga", 0.8333, 0.6667, 0.4917], ["Ga", 0.8333, 0.1667, 0.4917], ["N", 0.1667, 0.6667, 0.4779], ["N", 0.3333, 1.0, 0.4779], ["N", 0.1667, 0.1667, 0.4779], ["N", 0.3333, 0.5, 0.4779], ["N", 0.5, 0.8333, 0.4779], ["N", 0.5, 0.3333, 0.4779], ["N", 0.6667, 0.6667, 0.4779], ["N", 0.8333, 1.0, 0.4779], ["N", 0.6667, 0.1667, 0.4779], ["N", 0.8333, 0.5, 0.4779], ["N", 0.0, 0.8333, 0.4779], ["N", 1.0, 0.3333, 0.4779], ["Ga", 0.1667, 0.6667, 0.4358], ["Ga", 0.3333, 1.0, 0.4358], ["Ga", 0.1667, 0.1667, 0.4358], ["Ga", 0.3333, 0.5, 0.4358], ["Ga", 0.5, 0.8333, 0.4358], ["Ga", 0.5, 0.3333, 0.4358], ["Ga", 0.6667, 0.6667, 0.4358], ["Ga", 0.8333, 1.0, 0.4358], ["Ga", 0.6667, 0.1667, 0.4358], ["Ga", 0.8333, 0.5, 0.4358], ["Ga", 0.0, 0.8333, 0.4358], ["Ga", 1.0, 0.3333, 0.4358], ["N", 0.0, 0.5, 0.422], ["N", 0.1667, 0.8333, 0.422], ["N", 0.0, 0.0, 0.422], ["N", 0.1667, 0.3333, 0.422], ["N", 0.3333, 0.6667, 0.422], ["N", 0.3333, 0.1667, 0.422], ["N", 0.5, 0.5, 0.422], ["N", 0.6667, 0.8333, 0.422], ["N", 0.5, 0.0, 0.422], ["N", 0.6667, 0.3333, 0.422], ["N", 0.8333, 0.6667, 0.422], ["N", 0.8333, 0.1667, 0.422], ["Ga", 0.0, 0.5, 0.38], ["Ga", 0.1667, 0.8333, 0.38], ["Ga", 0.0, 0.0, 0.38], ["Ga", 0.1667, 0.3333, 0.38], ["Ga", 0.3333, 0.6667, 0.38], ["Ga", 0.3333, 0.1667, 0.38], ["Ga", 0.5, 0.5, 0.38], ["Ga", 0.6667, 0.8333, 0.38], ["Ga", 0.5, 0.0, 0.38], ["Ga", 0.6667, 0.3333, 0.38], ["Ga", 0.8333, 0.6667, 0.38], ["Ga", 0.8333, 0.1667, 0.38], ["N", 0.1667, 0.6667, 0.3662], ["N", 0.3333, 1.0, 0.3662], ["N", 0.1667, 0.1667, 0.3662], ["N", 0.3333, 0.5, 0.3662], ["N", 0.5, 0.8333, 0.3662], ["N", 0.5, 0.3333, 0.3662], ["N", 0.6667, 0.6667, 0.3662], ["N", 0.8333, 1.0, 0.3662], ["N", 0.6667, 0.1667, 0.3662], ["N", 0.8333, 0.5, 0.3662], ["N", 0.0, 0.8333, 0.3662], ["N", 1.0, 0.3333, 0.3662], ["H", 0.3333, 1.0, 0.3443], ["H", 0.1667, 0.1667, 0.3443], ["H", 0.3333, 0.5, 0.3443], ["H", 0.5, 0.8333, 0.3443], ["H", 0.6667, 0.6667, 0.3443], ["H", 0.6667, 0.1667, 0.3443], ["H", 0.8333, 0.5, 0.3443], ["H", 0.0, 0.8333, 0.3443], ["H", 1.0, 0.3333, 0.3443], ["Ga", 0.9984, 0.5039, 0.0003], ["Ga", 0.1632, 0.835, 0.0011], ["Ga", 0.9994, 0.0021, 0.0011], ["Ga", 0.1613, 0.3315, 0.9987], ["Ga", 0.329, 0.6668, 0.0007], ["Ga", 0.3314, 0.1673, 0.0008], ["Ga", 0.4984, 0.4981, 0.0014], ["Ga", 0.6653, 0.8346, 0.998], ["Ga", 0.4953, 0.0013, 0.0006], ["Ga", 0.6685, 0.3382, 0.0002], ["Ga", 0.8312, 0.6673, 0.0006], ["Ga", 0.8324, 0.1686, 0.0018], ["N", 0.1645, 0.6692, 0.0145], ["N", 0.3292, 0.9999, 0.0147], ["N", 0.1642, 0.1684, 0.0146], ["N", 0.3299, 0.4996, 0.0128], ["N", 0.4995, 0.8342, 0.013], ["N", 0.5, 0.3326, 0.0144], ["N", 0.6648, 0.6692, 0.0133], ["N", 0.8302, 0.9992, 0.0135], ["N", 0.6633, 0.1674, 0.0133], ["N", 0.8328, 0.5036, 0.015], ["N", 0.9972, 0.8339, 0.0144], ["N", 0.9988, 0.3371, 0.0139], ["Ga", 0.1661, 0.6669, 0.0561], ["Ga", 0.3327, 0.0001, 0.0561], ["Ga", 0.1665, 0.1671, 0.0559], ["Ga", 0.3323, 0.4994, 0.0554], ["Ga", 0.5005, 0.8335, 0.0553], ["Ga", 0.5002, 0.3329, 0.056], ["Ga", 0.6669, 0.6676, 0.0555], ["Ga", 0.8327, 0.9992, 0.0556], ["Ga", 0.666, 0.1671, 0.0557], ["Ga", 0.8335, 0.5006, 0.0561], ["Ga", 0.9998, 0.8333, 0.0561], ["Ga", 0.0007, 0.3344, 0.0557], ["N", 0.0, 0.5, 0.0696], ["N", 0.1667, 0.8333, 0.0696], ["N", 0.0, 0.0, 0.0696], ["N", 0.1667, 0.3333, 0.0696], ["N", 0.3333, 0.6667, 0.0696], ["N", 0.3333, 0.1667, 0.0696], ["N", 0.5, 0.5, 0.0696], ["N", 0.6667, 0.8333, 0.0696], ["N", 0.5, 0.0, 0.0696], ["N", 0.6667, 0.3333, 0.0696], ["N", 0.8333, 0.6667, 0.0696], ["N", 0.8333, 0.1667, 0.0696], ["Ga", 0.0, 0.5, 0.1117], ["Ga", 0.1667, 0.8333, 0.1117], ["Ga", 0.0, 0.0, 0.1117], ["Ga", 0.1667, 0.3333, 0.1117], ["Ga", 0.3333, 0.6667, 0.1117], ["Ga", 0.3333, 0.1667, 0.1117], ["Ga", 0.5, 0.5, 0.1117], ["Ga", 0.6667, 0.8333, 0.1117], ["Ga", 0.5, 0.0, 0.1117], ["Ga", 0.6667, 0.3333, 0.1117], ["Ga", 0.8333, 0.6667, 0.1117], ["Ga", 0.8333, 0.1667, 0.1117], ["N", 0.1667, 0.6667, 0.1255], ["N", 0.3333, 1.0, 0.1255], ["N", 0.1667, 0.1667, 0.1255], ["N", 0.3333, 0.5, 0.1255], ["N", 0.5, 0.8333, 0.1255], ["N", 0.5, 0.3333, 0.1255], ["N", 0.6667, 0.6667, 0.1255], ["N", 0.8333, 1.0, 0.1255], ["N", 0.6667, 0.1667, 0.1255], ["N", 0.8333, 0.5, 0.1255], ["N", 0.0, 0.8333, 0.1255], ["N", 1.0, 0.3333, 0.1255], ["Ga", 0.1667, 0.6667, 0.1675], ["Ga", 0.3333, 1.0, 0.1675], ["Ga", 0.1667, 0.1667, 0.1675], ["Ga", 0.3333, 0.5, 0.1675], ["Ga", 0.5, 0.8333, 0.1675], ["Ga", 0.5, 0.3333, 0.1675], ["Ga", 0.6667, 0.6667, 0.1675], ["Ga", 0.8333, 1.0, 0.1675], ["Ga", 0.6667, 0.1667, 0.1675], ["Ga", 0.8333, 0.5, 0.1675], ["Ga", 0.0, 0.8333, 0.1675], ["Ga", 1.0, 0.3333, 0.1675], ["N", 0.0, 0.5, 0.1813], ["N", 0.1667, 0.8333, 0.1813], ["N", 0.0, 0.0, 0.1813], ["N", 0.1667, 0.3333, 0.1813], ["N", 0.3333, 0.6667, 0.1813], ["N", 0.3333, 0.1667, 0.1813], ["N", 0.5, 0.5, 0.1813], ["N", 0.6667, 0.8333, 0.1813], ["N", 0.5, 0.0, 0.1813], ["N", 0.6667, 0.3333, 0.1813], ["N", 0.8333, 0.6667, 0.1813], ["N", 0.8333, 0.1667, 0.1813], ["Ga", 0.0, 0.5, 0.2234], ["Ga", 0.1667, 0.8333, 0.2234], ["Ga", 0.0, 0.0, 0.2234], ["Ga", 0.1667, 0.3333, 0.2234], ["Ga", 0.3333, 0.6667, 0.2234], ["Ga", 0.3333, 0.1667, 0.2234], ["Ga", 0.5, 0.5, 0.2234], ["Ga", 0.6667, 0.8333, 0.2234], ["Ga", 0.5, 0.0, 0.2234], ["Ga", 0.6667, 0.3333, 0.2234], ["Ga", 0.8333, 0.6667, 0.2234], ["Ga", 0.8333, 0.1667, 0.2234], ["N", 0.1667, 0.6667, 0.2372], ["N", 0.3333, 1.0, 0.2372], ["N", 0.1667, 0.1667, 0.2372], ["N", 0.3333, 0.5, 0.2372], ["N", 0.5, 0.8333, 0.2372], ["N", 0.5, 0.3333, 0.2372], ["N", 0.6667, 0.6667, 0.2372], ["N", 0.8333, 1.0, 0.2372], ["N", 0.6667, 0.1667, 0.2372], ["N", 0.8333, 0.5, 0.2372], ["N", 0.0, 0.8333, 0.2372], ["N", 1.0, 0.3333, 0.2372], ["H", 0.3333, 1.0, 0.2591], ["H", 0.1667, 0.1667, 0.2591], ["H", 0.3333, 0.5, 0.2591], ["H", 0.5, 0.8333, 0.2591], ["H", 0.6667, 0.6667, 0.2591], ["H", 0.6667, 0.1667, 0.2591], ["H", 0.8333, 0.5, 0.2591], ["H", 0.0, 0.8333, 0.2591], ["H", 1.0, 0.3333, 0.2591], ["O", 0.318, 0.2647, 0.6954], ["Ta", 0.3333, 0.8328, 0.9399], ["O", 0.5602, 0.6382, 0.9113], ["O", 0.9884, 0.3108, 0.744], ["O", 0.8153, 0.8237, 0.6883], ["Ta", 0.318, 0.2144, 0.8425], ["O", 0.3397, 0.0625, 0.7305], ["O", 0.1528, 0.8364, 0.9592], ["Ta", 0.5028, 0.8606, 0.8484], ["O", 0.3965, 0.3545, 0.8151], ["O", 0.0131, 0.4889, 0.7954], ["O", 0.0165, 0.0331, 0.8015], ["Ta", 0.1808, 0.1709, 0.6649], ["O", 0.1929, 0.5759, 0.7003], ["Hf", 0.1896, 0.1856, 0.9373], ["O", 0.3029, 0.7723, 0.8524], ["O", 0.6041, 0.2717, 0.7023], ["Hf", 0.9139, 0.5076, 0.8286], ["Ta", 0.6495, 0.8362, 0.9179], ["O", 0.1093, 0.9415, 0.6936], ["O", 0.4967, 0.5077, 0.6417], ["O", 0.6618, 0.9843, 0.6879], ["O", 0.0969, 0.0728, 0.7437], ["Ta", 0.8523, 0.1569, 0.685], ["O", 0.5947, 0.8156, 0.874], ["O", 0.5985, 0.5972, 0.7901], ["Ta", 0.8014, 0.9399, 0.8095], ["O", 0.7306, 0.0437, 0.9093], ["O", 0.3041, 0.1405, 0.6424], ["O", 0.6579, 0.6885, 0.7344], ["O", 0.5992, 0.8527, 0.8157], ["Ta", 0.4984, 0.8619, 0.6629], ["O", 0.4773, 0.3428, 0.7546], ["Ta", 0.8776, 0.1986, 0.9246], ["O", 0.5096, 0.4888, 0.9625], ["O", 0.8624, 0.971, 0.8503], ["Ta", 0.1098, 0.4368, 0.7702], ["O", 0.8271, 0.0565, 0.7258], ["O", 0.8635, 0.7799, 0.804], ["O", 0.1188, 0.9969, 0.9126], ["Ta", 0.8459, 0.496, 0.9358], ["O", 0.0186, 0.9887, 0.6443], ["Hf", 0.1435, 0.6473, 0.6651], ["O", 0.1376, 0.3029, 0.9599], ["Ta", 0.1267, 0.9239, 0.7356], ["O", 0.3523, 0.8359, 0.6884], ["O", 0.4745, 0.835, 0.9179], ["O", 0.9422, 0.6246, 0.6815], ["Ta", 0.7683, 0.6901, 0.7659], ["O", 0.0156, 0.1642, 0.9079], ["O", 0.3011, 0.6813, 0.9618], ["O", 0.3196, 0.1704, 0.9622], ["O", 0.1801, 0.3029, 0.6416], ["O", 0.5117, 0.849, 0.739], ["O", 0.7064, 0.3771, 0.9619], ["Hf", 0.9671, 0.1265, 0.7615], ["O", 0.62, 0.8078, 0.6408], ["O", 0.5521, 0.2288, 0.8021], ["Ta", 0.6709, 0.8617, 0.7231], ["O", 0.161, 0.908, 0.7775], ["O", 0.8354, 0.1519, 0.6452], ["O", 0.828, 0.3163, 0.8432], ["O", 0.0088, 0.99, 0.9614], ["O", 0.0245, 0.1677, 0.6872], ["Ta", 0.1321, 0.7538, 0.8692], ["Ta", 0.9915, 0.0032, 0.8802], ["O", 0.0637, 0.7286, 0.8262], ["O", 0.9884, 0.5229, 0.9614], ["O", 0.2318, 0.8223, 0.9043], ["O", 0.0165, 0.5663, 0.8681], ["O", 0.7508, 0.5104, 0.7688], ["O", 0.1529, 0.1694, 0.8625], ["O", 0.85, 0.6812, 0.9603], ["Ta", 0.3131, 0.7217, 0.7251], ["O", 0.6763, 0.4586, 0.9115], ["Hf", 0.6255, 0.6492, 0.6673], ["O", 0.8578, 0.3257, 0.6923], ["Hf", 0.6278, 0.2437, 0.8403], ["O", 0.0482, 0.8792, 0.863], ["O", 0.9414, 0.7775, 0.743], ["Ta", 0.4415, 0.2443, 0.7201], ["O", 0.4715, 0.2485, 0.8639], ["O", 0.8089, 0.6971, 0.6407], ["O", 0.8491, 0.8736, 0.9088], ["O", 0.1131, 0.797, 0.6432], ["Ta", 0.5738, 0.4134, 0.7916], ["Ta", 0.0768, 0.9006, 0.8108], ["O", 0.5122, 0.0041, 0.6403], ["O", 0.0297, 0.4916, 0.6411], ["Ta", 0.7628, 0.4285, 0.6802], ["O", 0.7126, 0.4619, 0.8261], ["O", 0.2777, 0.5889, 0.7559], ["O", 0.562, 0.0445, 0.853], ["O", 0.3454, 0.3274, 0.9115], ["O", 0.5242, 0.7238, 0.6927], ["O", 0.4516, 0.9862, 0.9618], ["O", 0.8697, 0.3581, 0.914], ["O", 0.6654, 0.5197, 0.6906], ["O", 0.8343, 0.1081, 0.7965], ["O", 0.1317, 0.2996, 0.7857], ["Ta", 0.5208, 0.4649, 0.9241], ["Ta", 0.9596, 0.814, 0.6682], ["O", 0.9593, 0.6807, 0.9129], ["O", 0.2582, 0.0387, 0.8275], ["O", 0.7073, 0.3718, 0.6436], ["O", 0.8363, 0.1679, 0.9624], ["O", 0.6652, 0.837, 0.9577], ["Ta", 0.001, 0.8361, 0.9378], ["O", 0.7829, 0.8946, 0.7664], ["O", 0.1954, 0.7826, 0.7353], ["O", 0.3297, 0.7028, 0.6417]]}, "structure_after_r2scan": {"lattice_angstrom": [[9.567, 5.524, 0.0], [-9.567, 5.524, 0.0], [0.0, 0.0, 46.503]], "sites_fractional": [["Ga", 0.0047, 0.4978, 0.6029], ["Ga", 0.1637, 0.8294, 0.6035], ["Ga", 0.0042, 0.999, 0.604], ["Ga", 0.1697, 0.3337, 0.6027], ["Ga", 0.3355, 0.67, 0.6024], ["Ga", 0.3344, 0.1633, 0.6031], ["Ga", 0.4987, 0.4978, 0.6034], ["Ga", 0.6645, 0.8288, 0.6019], ["Ga", 0.5035, 0.0026, 0.6012], ["Ga", 0.6727, 0.3369, 0.6043], ["Ga", 0.8314, 0.667, 0.6019], ["Ga", 0.8358, 0.1643, 0.6053], ["N", 0.168, 0.667, 0.5887], ["N", 0.3322, 0.9958, 0.5898], ["N", 0.1677, 0.1651, 0.5893], ["N", 0.3338, 0.5017, 0.5896], ["N", 0.5021, 0.835, 0.5881], ["N", 0.5028, 0.331, 0.5904], ["N", 0.6647, 0.6636, 0.5883], ["N", 0.8354, 0.9973, 0.5909], ["N", 0.6732, 0.171, 0.5901], ["N", 0.8382, 0.5025, 0.59], ["N", 0.0001, 0.8334, 0.5892], ["N", 0.0004, 0.3283, 0.5897], ["Ga", 0.1669, 0.667, 0.5474], ["Ga", 0.3326, 0.999, 0.5476], ["Ga", 0.1665, 0.1662, 0.5475], ["Ga", 0.3334, 0.5004, 0.5476], ["Ga", 0.5, 0.8332, 0.5469], ["Ga", 0.5007, 0.3331, 0.548], ["Ga", 0.6662, 0.6662, 0.547], ["Ga", 0.834, 0.0, 0.5482], ["Ga", 0.6685, 0.168, 0.5479], ["Ga", 0.8342, 0.5004, 0.5478], ["Ga", 0.0002, 0.8337, 0.5475], ["Ga", 0.9999, 0.3323, 0.5478], ["N", 0.0, 0.5, 0.5337], ["N", 0.1667, 0.8333, 0.5337], ["N", 0.0, 0.0, 0.5337], ["N", 0.1667, 0.3333, 0.5337], ["N", 0.3333, 0.6667, 0.5337], ["N", 0.3333, 0.1667, 0.5337], ["N", 0.5, 0.5, 0.5337], ["N", 0.6667, 0.8333, 0.5337], ["N", 0.5, 0.0, 0.5337], ["N", 0.6667, 0.3333, 0.5337], ["N", 0.8333, 0.6667, 0.5337], ["N", 0.8333, 0.1667, 0.5337], ["Ga", 0.0, 0.5, 0.4917], ["Ga", 0.1667, 0.8333, 0.4917], ["Ga", 0.0, 0.0, 0.4917], ["Ga", 0.1667, 0.3333, 0.4917], ["Ga", 0.3333, 0.6667, 0.4917], ["Ga", 0.3333, 0.1667, 0.4917], ["Ga", 0.5, 0.5, 0.4917], ["Ga", 0.6667, 0.8333, 0.4917], ["Ga", 0.5, 0.0, 0.4917], ["Ga", 0.6667, 0.3333, 0.4917], ["Ga", 0.8333, 0.6667, 0.4917], ["Ga", 0.8333, 0.1667, 0.4917], ["N", 0.1667, 0.6667, 0.4779], ["N", 0.3333, 1.0, 0.4779], ["N", 0.1667, 0.1667, 0.4779], ["N", 0.3333, 0.5, 0.4779], ["N", 0.5, 0.8333, 0.4779], ["N", 0.5, 0.3333, 0.4779], ["N", 0.6667, 0.6667, 0.4779], ["N", 0.8333, 1.0, 0.4779], ["N", 0.6667, 0.1667, 0.4779], ["N", 0.8333, 0.5, 0.4779], ["N", 0.0, 0.8333, 0.4779], ["N", 1.0, 0.3333, 0.4779], ["Ga", 0.1667, 0.6667, 0.4358], ["Ga", 0.3333, 1.0, 0.4358], ["Ga", 0.1667, 0.1667, 0.4358], ["Ga", 0.3333, 0.5, 0.4358], ["Ga", 0.5, 0.8333, 0.4358], ["Ga", 0.5, 0.3333, 0.4358], ["Ga", 0.6667, 0.6667, 0.4358], ["Ga", 0.8333, 1.0, 0.4358], ["Ga", 0.6667, 0.1667, 0.4358], ["Ga", 0.8333, 0.5, 0.4358], ["Ga", 0.0, 0.8333, 0.4358], ["Ga", 1.0, 0.3333, 0.4358], ["N", 0.0, 0.5, 0.422], ["N", 0.1667, 0.8333, 0.422], ["N", 0.0, 0.0, 0.422], ["N", 0.1667, 0.3333, 0.422], ["N", 0.3333, 0.6667, 0.422], ["N", 0.3333, 0.1667, 0.422], ["N", 0.5, 0.5, 0.422], ["N", 0.6667, 0.8333, 0.422], ["N", 0.5, 0.0, 0.422], ["N", 0.6667, 0.3333, 0.422], ["N", 0.8333, 0.6667, 0.422], ["N", 0.8333, 0.1667, 0.422], ["Ga", 0.0, 0.5, 0.38], ["Ga", 0.1667, 0.8333, 0.38], ["Ga", 0.0, 0.0, 0.38], ["Ga", 0.1667, 0.3333, 0.38], ["Ga", 0.3333, 0.6667, 0.38], ["Ga", 0.3333, 0.1667, 0.38], ["Ga", 0.5, 0.5, 0.38], ["Ga", 0.6667, 0.8333, 0.38], ["Ga", 0.5, 0.0, 0.38], ["Ga", 0.6667, 0.3333, 0.38], ["Ga", 0.8333, 0.6667, 0.38], ["Ga", 0.8333, 0.1667, 0.38], ["N", 0.1667, 0.6667, 0.3662], ["N", 0.3333, 1.0, 0.3662], ["N", 0.1667, 0.1667, 0.3662], ["N", 0.3333, 0.5, 0.3662], ["N", 0.5, 0.8333, 0.3662], ["N", 0.5, 0.3333, 0.3662], ["N", 0.6667, 0.6667, 0.3662], ["N", 0.8333, 1.0, 0.3662], ["N", 0.6667, 0.1667, 0.3662], ["N", 0.8333, 0.5, 0.3662], ["N", 0.0, 0.8333, 0.3662], ["N", 1.0, 0.3333, 0.3662], ["H", 0.3333, 1.0, 0.3443], ["H", 0.1667, 0.1667, 0.3443], ["H", 0.3333, 0.5, 0.3443], ["H", 0.5, 0.8333, 0.3443], ["H", 0.6667, 0.6667, 0.3443], ["H", 0.6667, 0.1667, 0.3443], ["H", 0.8333, 0.5, 0.3443], ["H", 0.0, 0.8333, 0.3443], ["H", 1.0, 0.3333, 0.3443], ["Ga", 0.9995, 0.5041, 0.0015], ["Ga", 0.1648, 0.8349, 0.9993], ["Ga", 0.0006, 0.0002, 0.0001], ["Ga", 0.1556, 0.3269, 0.9972], ["Ga", 0.3304, 0.6671, 0.0002], ["Ga", 0.3341, 0.1685, 0.0013], ["Ga", 0.5001, 0.4984, 0.0012], ["Ga", 0.6675, 0.8345, 0.9983], ["Ga", 0.4964, 0.0013, 0.0008], ["Ga", 0.67, 0.3383, 0.0001], ["Ga", 0.8325, 0.6675, 0.0006], ["Ga", 0.8303, 0.1666, 0.0029], ["N", 0.1672, 0.6707, 0.0143], ["N", 0.3295, 0.9994, 0.0144], ["N", 0.1644, 0.1689, 0.0138], ["N", 0.3275, 0.4961, 0.0114], ["N", 0.5008, 0.8339, 0.0129], ["N", 0.5022, 0.334, 0.0146], ["N", 0.666, 0.6689, 0.0135], ["N", 0.8329, 0.9988, 0.0137], ["N", 0.6626, 0.1673, 0.014], ["N", 0.8337, 0.5039, 0.0152], ["N", 0.9999, 0.8339, 0.0141], ["N", 0.9992, 0.3359, 0.014], ["Ga", 0.1667, 0.6679, 0.0559], ["Ga", 0.3322, 0.9995, 0.0559], ["Ga", 0.1661, 0.1673, 0.0555], ["Ga", 0.3316, 0.4987, 0.0549], ["Ga", 0.5007, 0.8335, 0.0553], ["Ga", 0.5007, 0.3332, 0.056], ["Ga", 0.6671, 0.6675, 0.0556], ["Ga", 0.8333, 0.9989, 0.0557], ["Ga", 0.6655, 0.167, 0.056], ["Ga", 0.8333, 0.5006, 0.0563], ["Ga", 0.0004, 0.8334, 0.0557], ["Ga", 0.0011, 0.3343, 0.0559], ["N", 0.0, 0.5, 0.0696], ["N", 0.1667, 0.8333, 0.0696], ["N", 0.0, 0.0, 0.0696], ["N", 0.1667, 0.3333, 0.0696], ["N", 0.3333, 0.6667, 0.0696], ["N", 0.3333, 0.1667, 0.0696], ["N", 0.5, 0.5, 0.0696], ["N", 0.6667, 0.8333, 0.0696], ["N", 0.5, 0.0, 0.0696], ["N", 0.6667, 0.3333, 0.0696], ["N", 0.8333, 0.6667, 0.0696], ["N", 0.8333, 0.1667, 0.0696], ["Ga", 0.0, 0.5, 0.1117], ["Ga", 0.1667, 0.8333, 0.1117], ["Ga", 0.0, 0.0, 0.1117], ["Ga", 0.1667, 0.3333, 0.1117], ["Ga", 0.3333, 0.6667, 0.1117], ["Ga", 0.3333, 0.1667, 0.1117], ["Ga", 0.5, 0.5, 0.1117], ["Ga", 0.6667, 0.8333, 0.1117], ["Ga", 0.5, 0.0, 0.1117], ["Ga", 0.6667, 0.3333, 0.1117], ["Ga", 0.8333, 0.6667, 0.1117], ["Ga", 0.8333, 0.1667, 0.1117], ["N", 0.1667, 0.6667, 0.1255], ["N", 0.3333, 1.0, 0.1255], ["N", 0.1667, 0.1667, 0.1255], ["N", 0.3333, 0.5, 0.1255], ["N", 0.5, 0.8333, 0.1255], ["N", 0.5, 0.3333, 0.1255], ["N", 0.6667, 0.6667, 0.1255], ["N", 0.8333, 1.0, 0.1255], ["N", 0.6667, 0.1667, 0.1255], ["N", 0.8333, 0.5, 0.1255], ["N", 0.0, 0.8333, 0.1255], ["N", 1.0, 0.3333, 0.1255], ["Ga", 0.1667, 0.6667, 0.1675], ["Ga", 0.3333, 1.0, 0.1675], ["Ga", 0.1667, 0.1667, 0.1675], ["Ga", 0.3333, 0.5, 0.1675], ["Ga", 0.5, 0.8333, 0.1675], ["Ga", 0.5, 0.3333, 0.1675], ["Ga", 0.6667, 0.6667, 0.1675], ["Ga", 0.8333, 1.0, 0.1675], ["Ga", 0.6667, 0.1667, 0.1675], ["Ga", 0.8333, 0.5, 0.1675], ["Ga", 0.0, 0.8333, 0.1675], ["Ga", 1.0, 0.3333, 0.1675], ["N", 0.0, 0.5, 0.1813], ["N", 0.1667, 0.8333, 0.1813], ["N", 0.0, 0.0, 0.1813], ["N", 0.1667, 0.3333, 0.1813], ["N", 0.3333, 0.6667, 0.1813], ["N", 0.3333, 0.1667, 0.1813], ["N", 0.5, 0.5, 0.1813], ["N", 0.6667, 0.8333, 0.1813], ["N", 0.5, 0.0, 0.1813], ["N", 0.6667, 0.3333, 0.1813], ["N", 0.8333, 0.6667, 0.1813], ["N", 0.8333, 0.1667, 0.1813], ["Ga", 0.0, 0.5, 0.2234], ["Ga", 0.1667, 0.8333, 0.2234], ["Ga", 0.0, 0.0, 0.2234], ["Ga", 0.1667, 0.3333, 0.2234], ["Ga", 0.3333, 0.6667, 0.2234], ["Ga", 0.3333, 0.1667, 0.2234], ["Ga", 0.5, 0.5, 0.2234], ["Ga", 0.6667, 0.8333, 0.2234], ["Ga", 0.5, 0.0, 0.2234], ["Ga", 0.6667, 0.3333, 0.2234], ["Ga", 0.8333, 0.6667, 0.2234], ["Ga", 0.8333, 0.1667, 0.2234], ["N", 0.1667, 0.6667, 0.2372], ["N", 0.3333, 1.0, 0.2372], ["N", 0.1667, 0.1667, 0.2372], ["N", 0.3333, 0.5, 0.2372], ["N", 0.5, 0.8333, 0.2372], ["N", 0.5, 0.3333, 0.2372], ["N", 0.6667, 0.6667, 0.2372], ["N", 0.8333, 1.0, 0.2372], ["N", 0.6667, 0.1667, 0.2372], ["N", 0.8333, 0.5, 0.2372], ["N", 0.0, 0.8333, 0.2372], ["N", 1.0, 0.3333, 0.2372], ["H", 0.3333, 1.0, 0.2591], ["H", 0.1667, 0.1667, 0.2591], ["H", 0.3333, 0.5, 0.2591], ["H", 0.5, 0.8333, 0.2591], ["H", 0.6667, 0.6667, 0.2591], ["H", 0.6667, 0.1667, 0.2591], ["H", 0.8333, 0.5, 0.2591], ["H", 0.0, 0.8333, 0.2591], ["H", 1.0, 0.3333, 0.2591], ["O", 0.3352, 0.2687, 0.6958], ["Ta", 0.3399, 0.8366, 0.9398], ["O", 0.5808, 0.6445, 0.9116], ["O", 0.0172, 0.3149, 0.744], ["O", 0.8253, 0.8232, 0.6887], ["Ta", 0.3603, 0.2084, 0.8404], ["O", 0.3567, 0.0566, 0.7283], ["O", 0.163, 0.8375, 0.9578], ["Ta", 0.541, 0.8741, 0.8469], ["O", 0.4178, 0.3643, 0.8171], ["O", 0.0581, 0.4723, 0.7992], ["O", 0.0477, 0.0339, 0.7998], ["Ta", 0.2012, 0.1878, 0.6647], ["O", 0.215, 0.5741, 0.6986], ["Hf", 0.2016, 0.1801, 0.9356], ["O", 0.3422, 0.7873, 0.8481], ["O", 0.6186, 0.2688, 0.7034], ["Hf", 0.955, 0.5039, 0.8297], ["Ta", 0.6646, 0.8468, 0.9186], ["O", 0.1167, 0.9032, 0.6951], ["O", 0.5058, 0.5058, 0.6419], ["O", 0.6782, 0.9826, 0.6877], ["O", 0.1113, 0.055, 0.7411], ["Ta", 0.8654, 0.1556, 0.6845], ["O", 0.6239, 0.829, 0.8745], ["O", 0.6197, 0.5915, 0.7922], ["Ta", 0.8353, 0.9449, 0.809], ["O", 0.7749, 0.0494, 0.9134], ["O", 0.3136, 0.1436, 0.6421], ["O", 0.6767, 0.684, 0.7348], ["O", 0.6342, 0.8593, 0.8146], ["Ta", 0.5109, 0.8641, 0.663], ["O", 0.4931, 0.3242, 0.7575], ["Ta", 0.9208, 0.2113, 0.9302], ["O", 0.5217, 0.4946, 0.9625], ["O", 0.8921, 0.9826, 0.8492], ["Ta", 0.1483, 0.4316, 0.7698], ["O", 0.8479, 0.0598, 0.725], ["O", 0.8835, 0.7846, 0.8039], ["O", 0.1411, 0.9976, 0.9124], ["Ta", 0.8565, 0.4887, 0.9361], ["O", 0.0333, 0.993, 0.6452], ["Hf", 0.1523, 0.6461, 0.6657], ["O", 0.108, 0.2805, 0.9566], ["Ta", 0.1502, 0.9087, 0.7367], ["O", 0.3692, 0.8395, 0.6891], ["O", 0.4934, 0.8461, 0.9186], ["O", 0.9489, 0.617, 0.6809], ["Ta", 0.7869, 0.6861, 0.7662], ["O", 0.0409, 0.1649, 0.9052], ["O", 0.3112, 0.6845, 0.9609], ["O", 0.3302, 0.1808, 0.9629], ["O", 0.1984, 0.3181, 0.6417], ["O", 0.5382, 0.8512, 0.7392], ["O", 0.7109, 0.375, 0.9619], ["Hf", 0.9952, 0.1253, 0.7592], ["O", 0.6272, 0.8035, 0.6411], ["O", 0.5327, 0.2211, 0.8132], ["Ta", 0.6965, 0.8627, 0.7235], ["O", 0.2021, 0.9215, 0.7777], ["O", 0.8492, 0.1524, 0.6447], ["O", 0.8602, 0.3273, 0.8504], ["O", 0.0183, 0.9893, 0.9607], ["O", 0.0397, 0.1669, 0.6866], ["Ta", 0.1758, 0.7746, 0.8649], ["Ta", 0.0224, 0.0119, 0.8791], ["O", 0.0805, 0.7225, 0.8226], ["O", 0.9964, 0.5203, 0.9626], ["O", 0.2533, 0.828, 0.9017], ["O", 0.065, 0.5866, 0.8673], ["O", 0.7606, 0.5022, 0.7675], ["O", 0.1897, 0.1589, 0.8603], ["O", 0.8569, 0.6831, 0.9607], ["Ta", 0.3429, 0.7155, 0.7238], ["O", 0.6898, 0.4568, 0.9115], ["Hf", 0.6332, 0.6448, 0.6679], ["O", 0.8706, 0.3237, 0.6921], ["Hf", 0.66, 0.2599, 0.8472], ["O", 0.064, 0.8729, 0.862], ["O", 0.9661, 0.7629, 0.7464], ["Ta", 0.4564, 0.2414, 0.7208], ["O", 0.4959, 0.255, 0.8684], ["O", 0.8155, 0.6935, 0.6411], ["O", 0.8743, 0.8689, 0.9083], ["O", 0.1182, 0.7938, 0.6425], ["Ta", 0.5938, 0.4104, 0.7932], ["Ta", 0.1046, 0.9015, 0.8102], ["O", 0.5253, 0.006, 0.6404], ["O", 0.0448, 0.4937, 0.6407], ["Ta", 0.7737, 0.4263, 0.6803], ["O", 0.7494, 0.4533, 0.8233], ["O", 0.3127, 0.58, 0.7534], ["O", 0.6043, 0.0595, 0.8518], ["O", 0.3566, 0.3358, 0.9126], ["O", 0.5318, 0.7203, 0.6936], ["O", 0.4574, 0.988, 0.9618], ["O", 0.8908, 0.3534, 0.9162], ["O", 0.6701, 0.5118, 0.6905], ["O", 0.8693, 0.1124, 0.7941], ["O", 0.1743, 0.2901, 0.7808], ["Ta", 0.5363, 0.4699, 0.9243], ["Ta", 0.9724, 0.8172, 0.6676], ["O", 0.9684, 0.6691, 0.915], ["O", 0.2787, 0.0131, 0.8307], ["O", 0.7173, 0.3683, 0.6436], ["O", 0.8275, 0.1685, 0.9641], ["O", 0.6783, 0.8383, 0.9583], ["Ta", 0.9948, 0.8295, 0.9357], ["O", 0.8091, 0.8936, 0.7642], ["O", 0.2243, 0.7719, 0.7372], ["O", 0.3393, 0.7083, 0.6416]]}, "definitions": "The barrier for holes is the channel's valence edge less the insulator's, and that for electrons is the insulator's conduction edge less the channel's. By our own rule, the glass's valence edge passes over one filled level for every 20 anions, which in oxides usually puts it 0.2 to 0.7 eV under the highest, and with nitrogen can put it further. Its conduction edge passes over up to as many empty levels that are spread over fewer than ten atoms.", "run_times": ["r²SCAN and HSE06 on the channel's crystal (4 atoms): 11 s on 16 vCPUs (Intel Xeon).", "melt, quench and vibrations of the glass with PET-MAD, 6 runs (102 atoms): 1,448 to 2,273 s each on 4 vCPUs (AMD EPYC).", "r²SCAN relaxation of the glass in the DFT code, 6 runs (102 atoms): 154 to 651 s each on 16 vCPUs (AMD EPYC, Intel Xeon).", "levels of the glass in the DFT code, once with HSE06 and twice with dielectric-dependent PBE0, 6 runs (102 atoms): 283 to 591 s each on 16 vCPUs (AMD EPYC, Intel Xeon).", "melt and quench of the insulator on the channel with PET-MAD, 10 runs (279 atoms): 979 to 2,187 s each on 16 vCPUs (AMD EPYC, Intel Xeon).", "r²SCAN relaxation of the stack in the DFT code, 10 runs (369 atoms): 374 to 699 s each on 16 vCPUs (AMD EPYC)."]}